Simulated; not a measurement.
{"formula": "CaMnI4", "space_group": "C2/m", "property": "electric field gradients and quadrupole couplings", "method": {"name": "r²SCAN+U+rVV10 (U = 1.7 eV on Mn)", "program": "dft", "known_error": "In our tests on 74 crystals, none a known magnet or with a U, 83 quadrupole couplings lay typically 10% from the measured ones, but small ones can be far off, and in four salts with nearly degenerate d orbitals Fe's Mössbauer splittings were mostly 1.6 to 3 times too large."}, "notes": ["The gradients are for atoms at rest. Vzz is the tensor's principal value of largest size. A coupling is the size of eQVzz/h, for the isotope's tabulated quadrupole moment Q (Stone, IAEA, INDC(NDS)-0833, 2021). A site's number counts its element's sites in the structure's order.", "Spin–orbit coupling is left out, which can move the gradients at and beside I. In our tests it moved some heavy elements' by next to nothing, and Bi's in Bi₂Se₃ by over half.", "The gradients are those of the magnetic state, whose order, uneven filling of the orbitals or slight distortion can give a site a gradient or an asymmetry that the structure's symmetry forbids. Where it makes a site's atoms differ, the largest is given. An NQR line leaves out the hyperfine field of that order, which would split it.", "The remaining notes are on the crystal's structure and ground state.", "In our tests on five chlorides and bromides, the gap in r²SCAN with a U was up to 1.5 eV too narrow.", "With spin–orbit coupling a gap in r²SCAN+U+rVV10 is usually too narrow, so it needn't be nearer the real one than the gap without.", "r²SCAN+U+rVV10 can choose the wrong magnetic order, or give one to a crystal that really has none."], "caution": "Some of these results are doubtful; see the notes after them.", "structure": {"cell": {"a": 15.701, "b": 4.29, "c": 7.496, "beta": 118.14}, "sites": [["Ca", "2a", 0, 0, 0], ["Mn", "2d", 0, 0.5, 0.5], ["I", "4i", 0.1224, 0, 0.7728], ["I", "4i", 0.3742, 0, 0.6909]], "relaxed_in": "r²SCAN+U+rVV10 (U = 1.7 eV on Mn)", "starting_structure": "a calculated one, made by putting other elements into a structure from the Materials Project or the Crystallography Open Database and relaxing it with the learned potential PET-OMat"}, "values": {"sites": {"Ca": {"Vzz_1e21_V_per_m2": -0.5, "asymmetry": 0.72, "isotope": "43Ca", "quadrupole_coupling_size_MHz": 0.497, "highest_NQR_line_MHz": 0.101}, "Mn": {"Vzz_1e21_V_per_m2": 0.53, "asymmetry": 0.84, "isotope": "55Mn", "quadrupole_coupling_size_MHz": 4.23, "highest_NQR_line_MHz": 1.15}, "I1": {"Vzz_1e21_V_per_m2": -10.8, "asymmetry": 0.82, "Vzz_axis": "towards a neighbouring Ca", "isotope": "127I", "quadrupole_coupling_size_MHz": 180, "highest_NQR_line_MHz": 49.1}, "I2": {"Vzz_1e21_V_per_m2": 11.0, "asymmetry": 0.25, "Vzz_axis": "towards a neighbouring Mn", "isotope": "127I", "quadrupole_coupling_size_MHz": 183, "highest_NQR_line_MHz": 54.3}}}, "ground_state": {"method": "r²SCAN+U+rVV10", "program": "dft", "energy_above_hull_meV_per_atom": 16, "magnetic_order": "antiferromagnetic"}, "notes_on_the_results": {"notes": ["By Löwdin's projections, I1's p orbital along the axis of Vzz holds 1.85 electrons, and the two across it 1.82 each on average; I2's p orbital along the axis of Vzz holds 1.80 electrons, and the two across it 1.83 each on average. These counts move charge from anions to cations, so they compare only between sites with like neighbours, and to about 0.03 electron. In our tests an imbalance of under 0.2 electron followed the gradient poorly.", "Where the asymmetry is near 1, Vzz's sign and axis say little."]}, "run_times": {"this_property": ["r²SCAN+U+rVV10 single point with electric field gradients (12 atoms, 120 k-points, spin-polarised): 33 s on 16 vCPUs (Intel Xeon).", "r²SCAN+U+rVV10 single point (12 atoms, 120 k-points, spin-polarised): 59 s on 16 vCPUs (Intel Xeon).", "Together these used 25 vCPU-minutes."]}}